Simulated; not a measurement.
{"formula": "Ag2HgGeSe2S2", "space_group": "Fmm2", "property": "dielectric response", "method": {"name": "r²SCAN perturbation theory for the field, and r²SCAN+rVV10 finite displacements for the vibrations, at 0 K", "program": "dft", "known_error": "In our tests against measurements, in r²SCAN, electronic permittivities were typically 5% off (81 crystals)."}, "notes": ["The remaining notes are on the crystal's structure and ground state.", "The ground state's two gaps alone don't show whether spin–orbit coupling has inverted the bands.", "r²SCAN+rVV10 puts Cu's and Ag's filled d levels too high, so such a compound's gap is typically 0.6 to 1.1 eV too narrow, and can close."], "caution": "Some of these results are doubtful; see the notes after them.", "values": {"static_permittivity": null, "electronic_permittivity": null, "ionic_permittivity": null, "refractive_index": null, "principal_refractive_indices": null, "birefringence": null, "reflectance_below_the_gap": null, "electronic_polarisability_Å3_per_formula_unit": null, "static_permittivity_tensor": null, "electronic_permittivity_tensor": null, "born_charges_e": null, "infrared_active_frequencies_cm-1": null, "permittivity_that_each_adds": null, "other_optical_frequencies_cm-1": null, "highest_polar_longitudinal_frequency_cm-1": null}, "structure": {"cell": {"a": 8.003, "b": 8.258, "c": 11.81}, "sites": [["Ag", "8b", 0.25, 0.25, 0], ["Hg", "4a", 0, 0, 0.2383], ["Ge", "4a", 0, 0, 0.7311], ["Se", "8c", 0, 0.2259, 0.855], ["S", "8d", 0.2241, 0, 0.6176]], "relaxed_in": "r²SCAN+rVV10", "starting_structure": "a calculated one from the Open Quantum Materials Database"}, "ground_state": {"method": "r²SCAN+rVV10", "program": "dft", "energy_above_hull_meV_per_atom": 28, "magnetic_order": "none"}, "notes_on_the_results": {"notes": ["The numbers that follow are only as calculated, and are too unsure to count as results. In r²SCAN+rVV10 the least direct gap is only 0.20 eV, which is too small for us to rely on the response to a field.", "Electronic permittivity ε∞, with the ions held: 9.61 along a, 10.64 along b and 9.07 along c, with a mean of 9.77. Well below the gap and above the vibrations, the mean gives a refractive index of 3.126, and the birefringence is 0.250. The least direct gap is only 0.20 eV in r²SCAN, whose gaps are usually too narrow, so the electronic permittivity and the figures that follow from it may be too large. In our tests r²SCAN's ε∞ was 7% above measurement in GaAs, but 29% in Cu₂O, whose band edge has d states.", "Born charges in e, as means over directions: Ag +1.24, Hg +2.79 (principal values +1.90, +3.07 and +3.40), Ge +2.88 (principal values +2.39, +3.05 and +3.19), Se −1.85 (principal values −3.14, −1.45 and −0.94), S −2.23 (principal values −3.43, −1.84 and −1.42). For a shift and a field along c they are +1.32, +1.90, +2.39, −1.53 and −1.95.", "The static permittivity is too unsure to count as a result. A polar vibration, at 8i cm⁻¹, is too near zero to tell whether the crystal would distort, since for such a vibration a real frequency under 20 cm⁻¹ can't be told from an imaginary one. From the electrons and the real vibrations alone, the static permittivity would be 16.3 along a, 20.1 along b and 12.1 along c, with a mean of 16.1.", "Optical vibrations at Γ, without the longitudinal shift, run from 8i to 354 cm⁻¹, and number 21. The lowest optical vibration's kinetic energy is 49% Hg, 34% Ag and 10% Se, and the highest one's 75% S and 24% Ge. With the field that a long polar wave brings, the highest frequency in any direction is 371 cm⁻¹, and that vibration's kinetic energy is 70% S and 29% Ge.", "Spin–orbit coupling may invert the bands, and these values, which leave it out, could then be far off."]}, "run_times": {"this_property": ["r²SCAN+rVV10 finite-difference Γ-point phonons with their ground state, 2 runs (8 atoms): 2.0 min (200 k-points) and 12 min (768 k-points) on 16 vCPUs.", "r²SCAN DFPT permittivity and Born charges with their ground state (8 atoms, 200 k-points, further k-points of its own for the field's response): 63 s on 16 vCPUs (AMD EPYC).", "Together these used 4.1 vCPU-hours."]}}